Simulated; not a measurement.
{"formula": "RaVSi2O7", "space_group": "I4/mmm", "property": "effective masses", "method": {"name": "r²SCAN+U without spin–orbit coupling or phonons, as the bare bands' conductivity masses, averaged over each edge's carriers at 300 K", "program": "The DFT code and BoltzTraP2 26.3.1"}, "notes": ["A carrier's mass is the harmonic mean over directions.", "The distance to the next band is the least at one k-point, among the states within 0.1 eV of the edge.", "The moments are held in their order, which a real crystal may have lost at 300 K. Another order, even of nearly the same energy, can halve or double a heavy mass.", "Values are capped at 50 mₑ. A heavier mass is only rough, and the interpolation's noise can make it far too light.", "These masses can depend strongly on the U, and with the same U two codes differed by a quarter in one of our tests. Real carriers in such a crystal may hop as small polarons, which are left out.", "Coordinates of k are in the reciprocal axes of the conventional cell.", "The remaining notes are on the crystal's structure and ground state.", "Nearly all the compounds of Ra from which the hull is built are copies of like elements' compounds, so a missing competing phase is likelier than usual.", "r²SCAN+U can choose the wrong magnetic order, or give one to a crystal that really has none.", "A U can give moments to a compound with one d electron that really has none, as it does the metal SrVO₃, and VO₂, whose ions really pair."], "caution": "Some of these results are doubtful; see the notes after them.", "values": {"electron_mass_mₑ": 22, "electron_masses_by_direction_mₑ": {"in the ab plane": 25, "along c": 18}, "electron_density_of_states_mass_mₑ": 25, "effective_density_of_conduction_states_at_300_K_per_cm3": 3.2e+21, "conduction_bottom_at": "zone-boundary point k = (0.5, 0.5, 0)", "distance_to_the_next_conduction_band_of_its_spin_eV": 0.0, "hole_mass_mₑ": 10, "hole_masses_by_direction_mₑ": {"in the ab plane": 7.2, "along c": "over 50"}, "hole_density_of_states_mass_mₑ": 8.5, "effective_density_of_valence_states_at_300_K_per_cm3": 6.2e+20, "valence_top_at": "zone-boundary point k = (0, 0, 1)", "distance_to_the_next_valence_band_of_its_spin_eV": 1.7}, "structure": {"cell": {"a": 7.107, "c": 11.582}, "sites": [["Ra", "4d", 0, 0.5, 0.25], ["V", "4e", 0, 0, 0.3421], ["Si", "8h", 0.2245, 0.2245, 0], ["O", "4e", 0, 0, 0.2034], ["O", "8i", 0.2694, 0, 0], ["O", "16m", 0.1889, 0.1889, 0.3829]], "relaxed_in": "r²SCAN+U (U = 1 eV on V)", "starting_structure": "a guess, made by putting other elements into another crystal's structure, with its cell estimated from like compounds, by learned potentials and a fit to DFT's volumes"}, "ground_state": {"method": "r²SCAN+U", "program": "dft", "energy_above_hull_meV_per_atom": 0, "magnetic_order": "antiferromagnetic"}, "notes_on_the_results": {"notes": ["The conduction band comes within 0.02 eV of its bottom at the zone-boundary point k = (0, 0, 1) too.", "Holes, whose edge lies at the zone-boundary point k = (0, 0, 1): 7.17 mₑ in the ab plane and 130 along c, with a harmonic mean of 10.5. Their density-of-states mass, with all bands and valleys, is 8.52 mₑ. At the edge's own wavevector, the next band of its spin lies 2.37 eV lower. Among the states within 0.1 eV of the edge, that vertical distance falls to about 1.70 eV.", "The gap of these bands, 2.50 eV, is well under HSE06's, 4.16, but HSE06 can overstate the gaps of such compounds, so either may be the nearer.", "A check of the slopes at some points suggests that the interpolation makes the electrons about 9% too heavy.", "The remaining notes are on the crystal's structure and ground state.", "The crystal's relaxation began in space group I4/m with 22 atoms in the primitive cell, and ended within 0.03 Å of the higher symmetry of space group I4/mmm."], "on_the_method": {"known_error": "We have no test on magnets or on bands as narrow as its electrons' and holes', whose masses depend strongly on the functional and the U, and whose real carriers often hop as small polarons."}}, "run_times": {"this_property": ["r²SCAN+U single point with band energies, 5 runs (22 atoms, 128 k-points, spin-polarised): from 40 s (bands at 1 k-point) to 3.6 min (bands at 320 k-points) on 16 vCPUs, summing to 8.8 min.", "BoltzTraP2, band interpolation and Boltzmann transport (22 atoms, 6 bands, 116 irreducible k-points): 4 s on 4 vCPUs (AMD EPYC).", "Together these used 2.3 vCPU-hours."]}}